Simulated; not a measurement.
{"formula": "RhAs2", "space_group": "P2_1/c", "property": "refractive index and optical absorption", "method": {"name": "r²SCAN by independent particles, moved to HSE06's gap, without excitons, local fields, phonons or spin–orbit coupling", "program": "our DFT code", "known_error": "In our tests on 54 crystals with direct gaps over 1.2 eV, it missed the refractive index measured below the gap by 3% on average, while Abbe numbers were about a quarter too high, and absorption near the edge was often only half the measured."}, "notes": ["The onsets share the error of HSE06's gap. In our tests on 13 compounds of Ru, Rh or Os without moments, to which it gave under 2.3 eV, HSE06's gap was always wider than the measured one, by 0.35 eV on average.", "Coordinates of k are in the reciprocal axes of the conventional cell."], "caution": "The crystal's structure or ground state is in some doubt; see the notes after the results.", "structure": {"cell": {"a": 6.092, "b": 6.105, "c": 6.178, "beta": 114.18}, "sites": [["Rh", "4e", 0.2277, 0.0009, 0.2114], ["As", "4e", 0.1615, 0.1291, 0.8182], ["As", "4e", 0.3434, 0.6274, 0.1311]], "relaxed_in": "r²SCAN", "starting_structure": "a calculated one from the Materials Project"}, "values": {"refractive_index_at_long_wavelengths": 4.78, "electronic_permittivity": 22.8, "refractive_index_at_589_nm": 4.8, "refractive_index_at_589_nm_by_polarisation": {"along b": 4.34, "at 17° from a": 4.69, "at 41° from c": 5.34}, "birefringence_at_long_wavelengths": 0.288, "birefringence_at_589_nm": 1.002, "abbe_number": null, "onset_of_direct_absorption_at_1_per_μm_eV": 0.81, "onset_above_band_gap_eV": 0.09, "onset_of_direct_absorption_at_10_per_μm_eV": 1.24, "direct_absorption_at_589_nm_per_μm": 34, "efficiency_of_an_ideal_solar_cell_0.5_μm_thick_by_direct_absorption_percent": 21.9}, "ground_state": {"method": "r²SCAN", "program": "our DFT code", "energy_above_hull_meV_per_atom": 0, "magnetic_order": "none"}, "notes_on_the_results": {"notes": ["Every transition is moved up by 0.22 eV, which makes the least direct gap 0.76 eV, as in HSE06. The band gap in HSE06 is 0.73 eV, and without phonons nothing is absorbed between the two.", "The transition across r²SCAN's least direct gap, at the zone-boundary point k = (0.5, 0, 0), is forbidden or nearly so: its Kane energy 2|p|²/m is under 0.01 eV. The first transition at that point whose mean Kane energy is 1 eV or more lies 1.05 eV higher.", "Some polarisation reaches 1 per μm at 0.80 eV, and at 1.12 eV all of them do, a spread of 0.33 eV. The first polarisation lies along b and the last nearly perpendicular to the ab plane, 90° apart.", "Up to 8 eV, the mean ε₂, smoothed, has a peak of 27 at 3.7 eV.", "Light of 589 nm lies above the direct gap, so the index there is the real part of a complex one, which we haven't tested and which can change fast with the wavelength. The mean index doesn't rise from 656 nm to 486, where it is 4.81 and 4.73, so it has no Abbe number.", "Sunlight (AM1.5G) offers 59.1 mA/cm² above the band gap of 0.73 eV, of which a film 500 nm thick on a mirror, with no reflection at its front, absorbs 53.3. With only the radiative loss of a perfect absorber with that gap, a film's efficiency would be 21.9%.", "The remaining notes are on the crystal's structure and ground state.", "An estimate puts this formula's other structure higher. It rests on a stored DFT result in ABINIT's r²SCAN, shifted by a fit to the scale of our DFT code's r²SCAN. Only the shift depends on a structure that a learned potential relaxed.", "In r²SCAN, a gap as narrow as this crystal's is often half the real one, or less."]}, "run_times": {"this_property": ["Our DFT code, HSE06 single point with band energies (12 atoms, 72 k-points, bands at 7 k-points): 3.5 min on 16 vCPUs (Intel Xeon).", "Our DFT code, r²SCAN single point with independent-particle optics, 2 runs (12 atoms, 168 k-points): 31 s (1 k-point for the optics, 37 empty bands) and 32 min (63 empty bands) on 4 vCPUs.", "Together these used 3.1 vCPU-hours."]}}